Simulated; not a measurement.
{"material": "amorphous Zr₇₃Ni₁₄Cu₁₃", "family": "amorphous metals", "design": {"base": "Zr", "second": "Cu", "second_percent": 13, "third": "Ni", "third_percent": 14, "fourth": null, "fourth_percent": 0}, "nominal_atomic_percent": {"Cu": 13.0, "Ni": 14.0, "Zr": 73.0}, "method": "One cell of this glass, which learned potentials quenched from the melt and DFT then relaxed. One cell's values scatter about the glass's. So fast a quench leaves more disorder than a real glass has, and the composition may really crystallise or unmix. VASP then calculated the cells in r²SCAN at one k-point, without spin. A cell counts as relaxed if no force is over 0.15 eV/Å. For the moduli, our DFT code relaxed the atoms of this cell further, to a tolerance of 0.01 eV/Å, in r²SCAN at one k-point, at VASP's volume and with spin treated as in VASP. Atoms moved by up to 0.52 Å, so the moduli are of a slightly different structure from the other values'. Our DFT code then relaxed the atoms again under each of six strains, at ±1%. A cell gives no moduli if an atom then moves by over 0.15 Å. One k-point is coarse for a metal, so a finer mesh could move the moduli either way. The moduli are Voigt's averages, an upper bound. Neighbours are counted within the mean of their solid-angle shells, and their means are over the atoms. The mean bond length averages each kind of bond's median. The formation energy is from the elements' crystals and molecules, whose runs had their own cutoff and k-meshes, with no correction.", "check_against_measurements": {"summary": "Against measurements on amorphous metals, this method's mean error, and its root-mean-square error in a change, were: density 3% high and 9% (31 cases); Young's modulus 9% low and 17% (58 cases, and 2 with no value). Over amorphous materials of all sorts, they were 1% high and 2% for 50 bond lengths, and 1% high and 13% for 53 coordination numbers. No formation energy or thermal conductivity was compared. Magnetisations were compared almost only for alloys rich in Fe, Co and Ni. The spins start parallel, so a dilute alloy can keep a moment here and really be no ferromagnet, as Co₄₅Y₅₅ did, with 0.12 T. Moduli for which DFT relaxed the atoms under strain, as here, weren't compared with measurements. In those that were, a learned potential proposed how the atoms shift, which relaxes them less fully, and so gives stiffer values. So this record's method is probably further below measured moduli, on average, than that comparison shows.", "properties": {"density": {"bar": "missed, with an error in a change of 9%, against a bar of 5.5% and 80% for predicting no change", "least_change_taken_as_resolved": "10%"}, "Young's modulus": {"bar": "unchecked", "least_change_taken_as_resolved": "22%"}}}, "atoms_in_the_cell": {"Cu": 12, "Ni": 14, "Zr": 71}, "density_g_per_cm3": 6.934, "youngs_modulus_gpa": 59.031, "mean_coordination": 12.33, "mean_bond_length_angstrom": 3.066, "formation_energy_ev_per_atom": -0.056, "bulk_modulus_gpa": 104.113, "shear_modulus_gpa": 21.0, "failures": [], "structure_from_the_learned_potential": {"cubic_cell_side_angstrom": 12.434, "positions_angstrom": {"Cu": [[2.964, 2.266, 2.235], [10.452, 6.215, 9.521], [2.321, 7.846, 11.881], [10.074, 11.689, 9.685], [4.074, 6.2, 11.974], [0.345, 7.967, 4.121], [5.597, 10.696, 11.981], [4.069, 0.662, 7.082], [6.475, 7.596, 11.379], [4.467, 6.66, 5.248], [6.174, 5.644, 3.828], [0.044, 9.22, 11.888]], "Ni": [[2.279, 11.774, 5.715], [4.791, 1.061, 3.35], [2.413, 6.191, 9.844], [9.911, 7.253, 7.321], [8.846, 1.935, 2.536], [7.336, 4.132, 9.008], [1.222, 8.932, 6.456], [0.239, 2.074, 10.441], [2.591, 0.778, 10.584], [4.337, 3.9, 0.774], [7.645, 5.397, 11.101], [8.359, 9.26, 7.433], [1.062, 0.773, 3.168], [10.487, 4.176, 2.76]], "Zr": [[3.269, 10.575, 7.755], [8.845, 3.86, 0.798], [8.06, 7.154, 5.516], [2.773, 1.844, 4.975], [3.261, 7.32, 7.625], [7.996, 0.994, 9.652], [9.427, 7.001, 12.038], [10.916, 5.895, 4.751], [11.974, 6.35, 1.89], [5.858, 8.808, 6.915], [10.079, 10.209, 11.944], [0.093, 0.947, 5.63], [9.698, 4.75, 7.301], [4.951, 12.204, 9.973], [5.088, 5.574, 9.665], [7.552, 10.16, 10.011], [6.318, 2.65, 2.152], [7.99, 2.362, 7.112], [4.396, 1.102, 0.249], [7.952, 10.132, 4.608], [10.419, 11.878, 4.393], [10.761, 9.043, 5.802], [5.573, 2.502, 5.469], [0.207, 11.817, 10.368], [11.045, 1.638, 8.356], [10.459, 1.119, 11.851], [12.214, 11.439, 1.205], [1.991, 4.863, 0.563], [4.937, 11.476, 5.046], [3.13, 4.256, 7.38], [5.927, 11.356, 2.216], [5.176, 2.521, 8.627], [0.54, 10.614, 4.149], [1.81, 1.402, 8.212], [1.765, 6.067, 5.078], [11.793, 3.912, 12.424], [10.305, 2.576, 5.121], [9.604, 3.775, 10.225], [6.296, 3.244, 11.458], [2.994, 3.405, 10.638], [0.076, 6.842, 7.569], [1.363, 8.98, 9.547], [10.55, 9.038, 2.567], [1.278, 1.478, 0.35], [7.593, 0.701, 4.474], [9.331, 11.667, 7.152], [7.428, 0.401, 0.009], [10.599, 8.983, 9.194], [3.985, 4.26, 3.696], [7.812, 7.067, 8.967], [0.001, 11.032, 7.462], [6.23, 5.83, 1.054], [7.57, 9.125, 0.982], [0.05, 6.677, 11.099], [1.407, 8.918, 1.745], [2.694, 10.845, 11.879], [4.526, 8.77, 10.032], [5.858, 8.286, 3.514], [0.386, 4.301, 9.293], [8.792, 6.576, 2.577], [0.288, 3.756, 6.424], [3.278, 6.633, 2.516], [6.113, 5.205, 6.806], [3.079, 9.058, 4.697], [11.313, 1.674, 2.336], [6.478, 11.854, 7.446], [4.467, 8.714, 0.888], [0.75, 3.753, 3.237], [9.084, 11.713, 1.968], [8.128, 4.106, 4.297], [2.905, 11.644, 2.494]]}}, "structure_relaxed_by_dft": {"cubic_cell_side_angstrom": 12.452, "positions_angstrom": {"Cu": [[2.881, 2.3, 2.301], [10.722, 6.209, 9.501], [2.465, 7.986, 11.818], [10.071, 11.594, 9.75], [3.935, 6.156, 12.037], [0.252, 8.061, 4.166], [5.636, 10.812, 12.053], [4.102, 0.685, 7.186], [6.527, 7.608, 11.362], [4.463, 6.686, 5.231], [6.19, 5.603, 3.76], [0.23, 9.317, 11.897]], "Ni": [[2.279, 11.66, 5.843], [4.781, 1.067, 3.385], [2.439, 6.245, 9.86], [9.961, 7.235, 7.338], [8.776, 1.863, 2.529], [7.332, 4.153, 8.926], [1.401, 9.068, 6.353], [0.31, 2.156, 10.42], [2.572, 0.763, 10.515], [4.308, 3.971, 0.77], [7.572, 5.394, 11.092], [8.399, 9.24, 7.449], [0.89, 0.813, 3.165], [10.435, 4.235, 2.688]], "Zr": [[3.18, 10.695, 7.996], [8.821, 3.753, 0.745], [8.068, 7.135, 5.559], [2.802, 1.664, 4.994], [3.23, 7.428, 7.603], [7.976, 0.979, 9.659], [9.447, 6.807, 12.007], [10.921, 5.87, 4.745], [11.954, 6.28, 1.962], [5.925, 8.769, 7.009], [10.172, 9.985, 12.015], [0.069, 0.887, 5.742], [9.706, 4.76, 7.282], [4.961, 12.298, 10.017], [5.03, 5.695, 9.71], [7.594, 10.178, 10.043], [6.203, 2.739, 2.17], [8.115, 2.304, 7.14], [4.331, 1.232, 0.234], [7.947, 10.173, 4.614], [10.45, 11.874, 4.348], [10.684, 9.053, 5.791], [5.585, 2.516, 5.615], [0.234, 11.79, 10.293], [11.053, 1.678, 8.481], [10.483, 1.079, 11.743], [12.162, 11.451, 1.169], [1.912, 4.627, 0.741], [4.942, 11.474, 5.135], [3.187, 4.311, 7.29], [5.83, 11.384, 2.27], [5.192, 2.572, 8.741], [0.584, 10.68, 4.115], [1.814, 1.46, 8.207], [1.732, 6.144, 4.879], [11.691, 3.977, 12.349], [10.401, 2.633, 5.109], [9.516, 3.822, 10.191], [6.253, 3.266, 11.443], [2.984, 3.417, 10.644], [0.162, 6.961, 7.352], [1.292, 8.857, 9.516], [10.579, 9.092, 2.585], [1.262, 1.376, 0.266], [7.565, 0.698, 4.457], [9.389, 11.725, 7.185], [7.395, 0.535, 0.108], [10.601, 8.938, 9.199], [3.942, 4.203, 3.923], [7.871, 7.025, 8.99], [12.449, 10.83, 7.47], [6.28, 5.823, 0.983], [7.543, 9.169, 0.985], [0.184, 6.7, 11.361], [1.481, 8.879, 1.752], [2.773, 10.874, 11.844], [4.597, 8.851, 10.033], [5.92, 8.274, 3.569], [0.477, 4.457, 9.281], [8.788, 6.612, 2.575], [0.309, 3.793, 6.492], [3.438, 6.587, 2.467], [6.09, 5.296, 6.878], [3.156, 9.125, 4.498], [11.231, 1.738, 2.194], [6.467, 11.829, 7.54], [4.563, 8.71, 0.89], [0.708, 3.647, 3.426], [9.08, 11.683, 1.899], [8.157, 4.058, 4.251], [2.827, 11.767, 2.437]]}}, "run_times": ["tight r²SCAN relaxation in our DFT code, 6 runs (97 to 103 atoms): 45 to 194 s each on 16 vCPUs (AMD EPYC, Intel Xeon).", "r²SCAN relaxations in our DFT code at a strain of each sign, 26 runs (97 to 103 atoms): 81 to 305 s each on 16 vCPUs (AMD EPYC, Intel Xeon)."]}